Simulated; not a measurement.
{"material": "amorphous SiO₂/largely crystalline HfO₂ with an oxide layer of 75% La and 25% Rb", "family": "dipole layers between amorphous silica and largely crystalline hafnia", "design": {"dopant": "Rb", "codopant": "La", "share": 75}, "added_cations_1e14_per_cm2": {"La": 5.44, "Rb": 1.81}, "method": "Learned potentials made this structure. NEP89 quenched the two films, and PET-MAD relaxed them, and then, with every mass set to 25 u, melted the middle of the stack at 5000 K, held it at 3200 K for 4.5 ps, cooled it to 1400 K in 9 ps and then to 100 K, and relaxed it. r²SCAN at 500 eV (PAW, Γ point, dipole correction) then relaxed it for up to 12 steps, towards 0.12 eV/Å. Atoms tagged 0 stayed where the potentials put them, and those tagged 2 moved as one body. The undoped stacks' and crystalline oxides' values were calculated beforehand in the DFT code, with the same PAW files. A threshold shift is the vacuum step of a blank, which is the same stack with a layer of HfO₂, less this stack's.", "check_against_measurements": "This method missed its check: for six elements, differences between mean shifts were 0.32 V off, where 0.25 was allowed and predicting no change gives 0.44. That supports a large change's direction, and not its size. The other quantities are unchecked. No measured shift was compared for Rb.", "limits": "There is no silicon channel, gate metal or fixed charge, and the layer was put at the interface by hand. The potentials have no explicit long-range electrostatics. PET-MAD's energies favour large dipoles more than r²SCAN's do, so it probably exaggerates differences between layers. The slab's free faces can set its gap. The melt's height is fixed by an assumed volume for each oxide, which the added thickness mostly repeats.", "note": "This is one small glass. Its step scatters from glass to glass by 0.6 to 1.2 V, depending on the layer, so only the mean of many is a prediction. A state's shares are as the DFT code divides it among the atoms, and another division would give other shares.", "zero_of_the_shifts": "The blank only adds HfO₂ to HfO₂, which should shift nothing, yet its vacuum step lies 0.26 ± 0.05 V from that of the stack with no layer, for an unknown cause. So the zero of these shifts is unsure by about that much, and those from the blank were mostly more negative than the measured ones.", "threshold_shift_of_all_cells_V": {"mean": -1.153, "standard_error": 0.085, "cells": 126, "mean_from_the_stack_with_no_layer": -0.885}, "r2SCAN": {"vacuum_step_hafnia_less_silica_eV": -0.197, "slab_gap_eV": 3.508, "highest_filled_state_shares": {"Si": 0.0, "O": 0.93, "Hf": 0.03, "La": 0.03, "Rb": 0.0}, "lowest_empty_state_shares": {"Si": 0.35, "O": 0.59, "Hf": 0.0, "La": 0.04, "Rb": 0.02}, "threshold_shift_V": -1.404, "largest_force_left_eV_per_angstrom": 0.088, "dopants": {"La": {"effective_coordination_number": 5.04, "oxygen_bond_angstrom": 2.418, "share_of_its_oxygens_on_Si": 0.27, "share_of_its_oxygens_on_Hf": 0.73}, "Rb": {"effective_coordination_number": 5.3, "oxygen_bond_angstrom": 3.008, "share_of_its_oxygens_on_Si": 0.8, "share_of_its_oxygens_on_Hf": 0.2}}, "Si_O_Si_bridges": 43, "oxygens_on_one_Si": 10, "O_O_bonds": 0}, "structure_from_the_learned_potentials": {"cell_angstrom": [10.5, 10.5, 30.0], "elements": "Si Si Si Si O Si O O O O O O O O Si O Si O O O O Si Si O Si O Si Si O Si O Si O O Si O O Si Si O Si O O O Si O Si O O O O O O O O Si O O O Si O O O O O O Si O O O Si O O O O Hf Hf Hf O O Hf O Hf O Hf O O Hf O O Hf Hf O O Hf Hf O O Hf Hf O O O O Hf O O Hf O Hf O O Hf O O O O O O O Hf O O O O Hf Hf O O O O O Hf Hf O O O O O O O O Hf Hf La La Rb La Rb O O O O La La La O O O O O O", "tags": "101101010100101010011001100100000010100100011100110111110010110101011110122222222111122111122121111111221112212121212212111211212211122212122222111111111111111111", "positions_angstrom": [[5.535, 7.255, 17.013], [0.029, 0.477, 6.485], [3.697, 2.024, 11.946], [1.436, 1.052, 10.172], [0.359, 4.674, 5.846], [10.127, 3.536, 10.999], [9.82, 3.483, 7.868], [10.468, 8.815, 12.781], [0.684, 6.24, 8.056], [6.436, 2.204, 9.487], [0.181, 1.954, 5.834], [3.672, 9.9, 8.137], [10.175, 7.389, 10.48], [10.15, 7.222, 5.857], [5.274, 3.482, 9.59], [7.643, 7.976, 5.935], [10.314, 6.1, 9.473], [6.54, 6.491, 7.733], [8.519, 3.264, 5.565], [6.302, 10.272, 8.007], [3.706, 3.977, 17.382], [5.299, 6.483, 8.745], [2.772, 0.63, 7.536], [2.756, 3.064, 12.798], [6.827, 0.619, 9.349], [7.267, 3.893, 7.788], [9.726, 9.904, 9.006], [2.869, 4.632, 13.337], [4.418, 3.445, 8.237], [9.18, 8.419, 6.362], [9.658, 9.838, 5.686], [4.358, 3.107, 6.666], [4.987, 6.878, 5.654], [2.139, 1.494, 8.764], [10.238, 5.052, 13.511], [1.559, 10.446, 6.694], [1.864, 5.812, 16.567], [0.732, 6.16, 6.426], [6.57, 6.749, 6.145], [5.148, 7.989, 9.363], [3.713, 6.039, 6.317], [9.44, 8.628, 7.981], [3.912, 6.239, 7.921], [4.367, 2.996, 10.804], [5.078, 9.542, 8.867], [3.315, 4.278, 14.915], [8.556, 4.02, 8.742], [9.779, 0.637, 7.93], [4.773, 1.25, 12.809], [9.472, 6.306, 12.833], [2.232, 6.563, 5.924], [0.453, 2.186, 10.724], [5.589, 5.137, 9.725], [7.981, 8.293, 11.973], [8.692, 3.333, 10.208], [9.504, 7.77, 12.034], [7.074, 5.351, 5.494], [8.817, 5.601, 9.065], [9.858, 3.724, 12.592], [9.993, 3.36, 6.257], [0.398, 4.843, 10.376], [2.652, 0.902, 11.242], [3.708, 4.437, 5.969], [0.554, 10.14, 9.932], [3.584, 1.677, 6.577], [1.339, 5.231, 13.449], [7.146, 3.866, 6.163], [3.831, 5.665, 12.681], [5.579, 10.365, 10.237], [8.291, 10.488, 9.786], [3.345, 5.126, 16.319], [5.812, 2.971, 5.933], [8.409, 8.145, 19.609], [0.754, 6.672, 24.453], [7.757, 6.672, 24.446], [4.257, 0.053, 22.975], [6.006, 2.718, 24.076], [7.756, 0.055, 22.977], [6.006, 4.188, 22.683], [9.508, 6.717, 22.49], [9.505, 2.717, 24.082], [9.724, 6.425, 18.068], [5.996, 6.128, 20.217], [7.694, 10.272, 20.874], [2.958, 7.731, 20.548], [6.007, 6.716, 22.49], [9.507, 4.189, 22.691], [5.813, 2.555, 20.593], [9.609, 3.64, 18.352], [6.004, 1.228, 19.142], [0.059, 4.874, 16.873], [7.757, 5.303, 22.972], [7.752, 3.865, 24.503], [7.784, 2.911, 20.734], [0.756, 5.305, 22.978], [6.051, 9.752, 15.825], [1.662, 0.074, 15.742], [2.502, 6.763, 18.993], [2.594, 0.9, 20.19], [0.356, 1.649, 17.882], [9.438, 1.304, 16.51], [3.77, 2.589, 20.419], [2.503, 1.469, 22.493], [2.505, 9.441, 22.692], [9.662, 9.795, 20.165], [1.121, 2.49, 19.804], [2.319, 0.971, 18.128], [0.754, 0.055, 22.978], [6.008, 1.466, 22.492], [6.106, 9.782, 19.787], [2.502, 6.72, 22.494], [5.213, 9.123, 14.16], [4.256, 5.304, 22.974], [1.136, 3.174, 16.797], [4.258, 6.67, 24.448], [0.45, 8.033, 20.566], [9.505, 9.44, 22.686], [4.257, 3.863, 24.501], [6.223, 6.643, 18.316], [6.007, 9.438, 22.686], [8.668, 8.225, 17.481], [5.038, 8.073, 20.225], [9.899, 8.426, 15.985], [0.756, 1.423, 24.453], [5.721, 4.252, 19.592], [9.675, 3.095, 20.389], [2.506, 2.717, 24.078], [0.814, 0.153, 20.944], [7.755, 9.114, 24.503], [0.753, 9.115, 24.504], [7.879, 5.674, 20.846], [4.102, 5.737, 20.937], [9.674, 6.59, 20.215], [2.505, 7.968, 24.08], [4.257, 9.112, 24.502], [0.756, 3.866, 24.506], [7.611, 10.349, 14.693], [7.756, 1.423, 24.452], [4.469, 0.12, 20.882], [4.255, 1.421, 24.447], [2.506, 4.19, 22.689], [9.505, 1.468, 22.496], [6.006, 7.966, 24.076], [9.505, 7.967, 24.076], [2.727, 4.361, 19.513], [10.068, 10.231, 14.692], [6.36, 6.28, 13.528], [6.503, 10.061, 12.636], [2.707, 8.238, 12.409], [4.559, 6.223, 16.204], [10.259, 9.572, 18.259], [7.234, 9.809, 17.836], [9.752, 4.857, 15.061], [3.243, 1.864, 16.019], [7.511, 1.811, 17.516], [1.949, 8.812, 17.428], [0.365, 4.976, 20.72], [5.446, 1.1, 16.26], [4.69, 8.651, 17.147], [6.912, 7.718, 16.185], [9.381, 1.264, 19.338], [2.672, 9.396, 19.524]]}, "structure_after_r2SCAN": {"cell_angstrom": [10.5, 10.5, 30.0], "elements": "Si Si Si Si O Si O O O O O O O O Si O Si O O O O Si Si O Si O Si Si O Si O Si O O Si O O Si Si O Si O O O Si O Si O O O O O O O O Si O O O Si O O O O O O Si O O O Si O O O O Hf Hf Hf O O Hf O Hf O Hf O O Hf O O Hf Hf O O Hf Hf O O Hf Hf O O O O Hf O O Hf O Hf O O Hf O O O O O O O Hf O O O O Hf Hf O O O O O Hf Hf O O O O O O O O Hf Hf La La Rb La Rb O O O O La La La O O O O O O", "tags": "101101010100101010011001100100000010100100011100110111110010110101011110122222222111122111122121111111221112212121212212111211212211122212122222111111111111111111", "positions_angstrom": [[6.023, 6.918, 16.692], [0.029, 0.477, 6.485], [3.663, 1.985, 11.916], [1.444, 0.993, 10.157], [0.359, 4.674, 5.846], [10.171, 3.486, 10.954], [9.82, 3.483, 7.868], [10.671, 8.745, 12.599], [0.684, 6.24, 8.056], [6.495, 2.187, 9.384], [0.181, 1.954, 5.834], [3.672, 9.9, 8.137], [10.264, 7.327, 10.42], [10.15, 7.222, 5.857], [5.314, 3.453, 9.567], [7.643, 7.976, 5.935], [10.343, 6.044, 9.45], [6.54, 6.491, 7.733], [8.519, 3.264, 5.565], [6.303, 10.238, 7.988], [4.194, 3.666, 16.989], [5.299, 6.483, 8.745], [2.772, 0.63, 7.536], [2.632, 3.12, 12.46], [6.836, 0.603, 9.307], [7.267, 3.893, 7.788], [9.726, 9.904, 9.006], [2.974, 4.619, 13.078], [4.418, 3.445, 8.237], [9.18, 8.419, 6.362], [9.658, 9.838, 5.686], [4.358, 3.107, 6.666], [4.987, 6.878, 5.654], [2.139, 1.494, 8.764], [10.397, 5.028, 13.449], [1.559, 10.446, 6.694], [2.34, 5.56, 16.336], [0.732, 6.16, 6.426], [6.57, 6.749, 6.145], [5.152, 7.989, 9.356], [3.713, 6.039, 6.317], [9.44, 8.628, 7.981], [3.912, 6.239, 7.921], [4.534, 2.833, 10.806], [5.077, 9.539, 8.871], [3.641, 4.123, 14.525], [8.556, 4.02, 8.742], [9.779, 0.637, 7.93], [4.567, 1.29, 13.022], [9.592, 6.267, 12.788], [2.232, 6.563, 5.924], [0.41, 2.082, 10.702], [5.607, 5.114, 9.704], [8.136, 8.25, 11.852], [8.701, 3.326, 10.207], [9.65, 7.705, 11.955], [7.074, 5.351, 5.494], [8.817, 5.601, 9.065], [9.972, 3.715, 12.536], [9.993, 3.36, 6.257], [0.447, 4.752, 10.276], [2.676, 0.827, 11.198], [3.708, 4.437, 5.969], [0.575, 10.094, 9.889], [3.584, 1.677, 6.577], [1.49, 5.272, 13.374], [7.146, 3.866, 6.163], [3.899, 5.637, 12.345], [5.59, 10.382, 10.223], [8.293, 10.483, 9.775], [3.786, 4.846, 15.986], [5.812, 2.971, 5.933], [8.875, 7.78, 19.392], [1.346, 6.339, 24.159], [8.35, 6.338, 24.152], [4.849, -0.28, 22.682], [6.599, 2.384, 23.782], [8.349, -0.278, 22.683], [6.599, 3.855, 22.389], [10.101, 6.383, 22.196], [10.098, 2.384, 23.789], [10.234, 6.09, 17.844], [6.605, 5.788, 19.891], [8.303, 9.972, 20.601], [3.6, 7.4, 20.272], [6.6, 6.382, 22.196], [10.1, 3.855, 22.398], [6.366, 2.245, 20.347], [10.202, 3.322, 18.115], [6.558, 0.885, 18.931], [0.547, 4.587, 16.643], [8.35, 4.97, 22.679], [8.345, 3.532, 24.209], [8.369, 2.549, 20.262], [1.349, 4.972, 22.685], [6.525, 9.52, 15.728], [2.197, -0.331, 15.396], [3.084, 6.427, 18.749], [3.162, 0.552, 19.874], [0.941, 1.438, 17.61], [9.94, 1.056, 16.314], [4.352, 2.227, 20.125], [3.096, 1.135, 22.2], [3.098, 9.108, 22.398], [10.233, 9.45, 19.862], [1.722, 2.194, 19.505], [2.812, 0.611, 17.816], [1.347, -0.278, 22.685], [6.601, 1.132, 22.199], [6.713, 9.439, 19.543], [3.095, 6.386, 22.201], [5.578, 9.031, 14.018], [4.849, 4.97, 22.68], [1.633, 2.896, 16.411], [4.851, 6.337, 24.155], [0.973, 7.728, 20.264], [10.098, 9.106, 22.393], [4.85, 3.53, 24.208], [6.756, 6.248, 17.953], [6.6, 9.104, 22.392], [9.125, 7.811, 17.228], [5.652, 7.713, 19.91], [10.276, 7.994, 15.686], [1.348, 1.089, 24.16], [6.281, 3.908, 19.278], [10.292, 2.739, 20.202], [3.099, 2.384, 23.785], [1.389, -0.166, 20.646], [8.347, 8.78, 24.21], [1.346, 8.782, 24.21], [8.455, 5.288, 20.569], [4.721, 5.4, 20.646], [10.225, 6.262, 19.959], [3.098, 7.634, 23.786], [4.85, 8.779, 24.209], [1.349, 3.532, 24.212], [8.002, 10.164, 14.497], [8.349, 1.089, 24.159], [5.028, -0.26, 20.608], [4.848, 1.088, 24.154], [3.099, 3.856, 22.396], [10.098, 1.135, 22.202], [6.599, 7.632, 23.782], [10.098, 7.633, 23.782], [3.352, 4.032, 19.198], [10.467, 9.946, 14.609], [6.52, 6.098, 13.194], [6.803, 10.029, 12.571], [2.978, 8.247, 12.716], [5.03, 5.917, 15.855], [10.7, 9.134, 17.945], [7.712, 9.445, 17.604], [9.983, 4.708, 14.986], [3.76, 1.525, 15.55], [8.11, 1.667, 17.466], [2.457, 8.472, 17.184], [0.949, 4.654, 20.443], [5.893, 0.843, 16.113], [5.157, 8.292, 16.893], [7.361, 7.426, 15.858], [10.008, 0.93, 19.072], [3.246, 9.05, 19.246]]}, "run_times": ["melt and quench of 2 cells with the learned potential PET-MAD, 64 runs (162 atoms): 1,971 to 5,144 s each on 4 vCPUs (AMD EPYC, Intel Xeon).", "r²SCAN relaxation, 126 runs (162 atoms): 99 to 1,410 s each on 16 vCPUs (AMD EPYC, Intel Xeon).", "HSE06 single point, 4 runs (162 atoms): 381 to 1,614 s each on 16 vCPUs (AMD EPYC, Intel Xeon)."]}